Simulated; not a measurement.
{"step": "(CH3)2NNH2* → N(CH3)2* + NH2*", "covered_by": "PF3*, 3 in the cell, or 2.9 a nm²", "face": "Ir(111)", "about": "Part of a network of reactions for the thermal atomic layer deposition of Ir on itself. The slab was cut from the crystal at rev-vdW-DF2's lattice (a = 3.859 Å), and is 11.1 Å thick, with its lowest 67% of atoms held. In rev-vdW-DF2's tests of this slab with Cl, CO and an adatom, a finer k-mesh than the energies' moved an energy of adsorption by up to 0.02 eV (1.0%), a wider cell (where the site was the same) by 0.05 eV (2.3%), and more held layers by 0.06 eV (2.9%), where the percentages are of those energies' mean size.", "method": "Plane-wave PAW DFT in our DFT code. rev-vdW-DF2 made the structures and vibrations, from starts that learned potentials proposed, and r²SCAN+rVV10, optB88-vdW and RPBE are single points on those structures. optB88-vdW is close kin to rev-vdW-DF2, so their agreement shows little. RPBE has no dispersion, so it binds large fragments too weakly, to the slab and to each other. A star marks what is adsorbed. Energies are electronic, with no zero-point energy unless they say so. PET-MAD ran with D3 dispersion. The slab is Ir96, with its lowest 64 atoms held, in a cell of 1.03 nm² by 27.5 Å, with a dipole correction. Its k-mesh is 2×2 shifted for structures and 3×3 shifted for energies, which are extrapolated from a Gaussian smearing of 0.2 eV. Each energy had a search for lower electronic states. rev-vdW-DF2's also tested for a magnet, and the other methods have spin only where it found one. In a bond or a structure the slab's atoms are marked (s) and the layer's (l), and z is from the slab's highest atom under the layer alone. Atoms count as bonded within 1.22 times the sum of their covalent radii plus 0.1 Å, and hollows of different stacking aren't told apart. Wavenumbers are with the slab held still, so by the reduced mass the stretch of a bond to one of its atoms is too low, by up to about half where that atom is much the lighter. The layer is held still too, so the stretch of a heavy atom's bond to one of its light atoms can be several times too low. The layer's copies are spectators, and whatever the equation names is added to them. Every structure has that same count, which stay whole on the slab but are arranged anew, and its energy is taken against the layer alone, as its own search arranged it, which needn't be the lowest way. What is added can squeeze the spectators into the rest of a small cell, which can cost more than on a wide face at this coverage. Only a metal atom that is added, bare or in a complex, may bond to spectators, and not if one of its ligands is their like. Any other bond to one counts as another species, and so as another step. Whether such a layer would form, or last at a process's temperature, isn't tested here. Each reactant and product is at its lowest found, in a cell of its own with the whole layer.", "the_layer_alone_in_rev-vdW-DF2": {"copies_by_their_bonds": {"P to 1 Ir": 3}}, "search": "The learned potential PET-MAD began 18 scans and 40 guesses with the bonds half made, tried tops in 64 further arrangements of the spectators, and refined the lowest. DFT tried 3 of its lowest paths, and a lower one may exist. Moves between sites, of the spectators too, are taken to be faster than the step.", "known_errors": ["Against 15 barriers of small molecules on Ru, Rh, Ir and NiAl, derived from measurements (three are those of functionals that match molecular beams, one of them RPBE), the mean absolute error was 0.41 eV (46% of the mean size) in rev-vdW-DF2, 0.50 (55%) in r²SCAN+rVV10, 0.35 (39%) in optB88-vdW and 0.16 (18%) in RPBE. On average rev-vdW-DF2 put the 7 from the gas 0.56 eV (77%) too low, the 5 splittings on the surface 0.29 eV (31%) too low and the 3 recombinations 0.28 eV (22%) too high. In rev-vdW-DF2, 29 differences between them of over 0.2 eV (0.87 on average) were 58% off, and 86% had the right sign. So rev-vdW-DF2 missed our pass mark (0.2 eV and 25%, with differences under 50% off and 85% right in sign). RPBE met it. Trends between faces are barely tested. No measured case had a halogen, a precursor or a large ligand, or was on Mo or a silicide.", "That check is of clean faces. Among spectators only two values were checked, water's binding among O on Ru and CO's barrier to burning among O on Rh (with 0.44 of a layer, against the measured 0.5), and the mean absolute error was 0.18 eV (20% of the mean size) in rev-vdW-DF2, 0.33 (37%) in r²SCAN+rVV10, 0.18 (21%) in optB88-vdW and 0.27 (30%) in RPBE. These are too few for a pass.", "A lower arrangement may exist. A fragment that is no step's reactant has seldom had such a start.", "Of 161 random states and tops on covered faces, a search twice as long from another seed found one lower by over 0.1 eV for 29 (18%), by 1.12 eV at most, and only a higher one for 25. It found one for 1 of the 2 that had none.", "In 14 random cases with no spin in the narrower cells, VASP's r²SCAN+rVV10 gave the saddles' heights over their two ends within 0.008 eV of this program's on average (1.0% of their mean size), and 0.04 eV at worst."], "outcome": "The top is a saddle that was converged on DFT's forces, with a negative curvature along its mode. DFT relaxations from its two sides gave the structures before and after it. Those could stop at 0.05 eV/Å, so either may be a shelf and no true minimum.", "top_above_the_reactants_eV": {"covered": {"rev-vdW-DF2": 0.25, "r²SCAN+rVV10": 0.34, "optB88-vdW": 0.21, "RPBE": 0.25, "range": "0.13 eV, 50% of their mean size (0.13 eV without RPBE)"}, "clean": {"rev-vdW-DF2": 0.2, "r²SCAN+rVV10": 0.29, "optB88-vdW": 0.17, "RPBE": 0.2}}, "top_above_the_free_molecule_eV": {"covered": {"rev-vdW-DF2": -1.73, "r²SCAN+rVV10": -1.92, "optB88-vdW": -1.84, "RPBE": -0.14, "range": "1.78 eV, 126% of their mean size (0.19 eV without RPBE)", "signs": "agree"}, "clean": {"rev-vdW-DF2": -1.65, "r²SCAN+rVV10": -1.91, "optB88-vdW": -1.66, "RPBE": -0.27}}, "rise_of_the_top_from_the_clean_face_eV": {"rev-vdW-DF2": -0.08, "r²SCAN+rVV10": -0.02, "optB88-vdW": -0.18, "RPBE": 0.13, "range": "0.31 eV, 302% of their mean size (0.16 eV without RPBE)", "signs": "differ, but only by RPBE's"}, "rates": {"about": "By transition-state theory, at kT/h over the highest in free energy of the top and the two sides, with no tunnelling, diffusion or count of equivalent paths. Where two fragments meet, a constant is per site, and is to be multiplied by both coverages. The adsorbate's atoms vibrate harmonically on a rigid slab, with imaginary modes and those under 50 cm⁻¹ raised to that, which understates the entropy of what is loosely bound. They leave out the layer's own vibrations and the entropy of its arrangements. The products apart have no energy here, so no rise to them is counted.", "°C": [200, 300, 400], "forward": {"rev-vdW-DF2_zero_point_change_to_the_top_eV": -0.1, "rev-vdW-DF2_prefactor_over_the_top_at_300_°C_per_s": "8.2e+12", "log10_rate_constant_per_s": {"rev-vdW-DF2": [11.2, 11.6, 11.9], "r²SCAN+rVV10": [10.3, 10.8, 11.2], "optB88-vdW": [11.6, 11.9, 12.1], "RPBE": [11.2, 11.6, 11.8], "range": [1.3, 1.1, 0.9], "range_without_RPBE": [1.3, 1.1, 0.9]}}, "from_the_gas": {"about": "Of an ideal gas that is trapped at every collision, and then either leaves or takes this step, on 15 sites a nm². It assumes a free way to where the path begins, which may be a ready hole in the layer, so the real chance may be orders of magnitude lower.", "collisions_per_site_and_s_at_10_Pa": [10000.0, 9500.0, 8700.0], "log10_chance_per_collision_if_the_way_in_is_free": {"rev-vdW-DF2": [0.0, 0.0, 0.0], "r²SCAN+rVV10": [0.0, 0.0, 0.0], "optB88-vdW": [0.0, 0.0, 0.0], "RPBE": [-4.3, -4.5, -4.5], "range": [4.3, 4.5, 4.5], "range_without_RPBE": [0.0, 0.0, 0.0]}}}, "in_rev-vdW-DF2": {"apart": {"(CH3)2NNH2*": "N to 1 Ir (×2)", "NH2*": "N to 2 Ir"}, "along_the_path": {"before": {"eV_against_the_top_on_the_structures_mesh": -0.26, "parting_N5–N10_Å": 1.51, "bonded": "N to 1 Ir (×2)"}, "top": {"eV_against_the_top_on_the_structures_mesh": 0.0, "parting_N5–N10_Å": 1.97, "bonded": "N to 1 Ir (×2)"}, "after": {"eV_against_the_top_on_the_structures_mesh": -0.03, "parting_N5–N10_Å": 2.43, "bonded": "N to 1 Ir (×2)"}}, "at_the_top": {"bonds_to_the_slab_Å": {"N5–Ir(s)": [2.04], "N10–Ir(s)": [2.0]}, "own_bonds_Å": {"C1–N5": 1.46, "N5–C6": 1.46}, "bader_charge_e": 0.1, "bader_charges_e": {"C1": 0.3, "N5": -0.74, "C6": 0.3, "N10": -0.79}, "work_function_eV": {"the_layer_alone": 5.55, "with_it": 4.57}, "wavenumbers_cm-1": "177i 106 131 176 232 244 282 309 321 378 507 532 640 844 874 882 985 1047 1099 1140 1180 1363 1382 1394 1403 1415 1421 1463 2896 2900 2966 2968 2981 2983 3315 3429", "to_the_nearest_spectators_Å": ["H11–F(l) 2.58", "H2–F(l) 2.61", "N10–P(l) 3.37"], "structure_Å": "C1 0.00 0.00 2.71; H2 0.54 0.82 2.21; H3 0.67 -0.88 2.73; H4 -0.27 0.28 3.74; N5 -1.20 -0.34 1.94; C6 -2.07 -1.23 2.71; H7 -2.18 -0.87 3.75; H8 -1.61 -2.24 2.73; H9 -3.05 -1.32 2.22; N10 -2.20 1.36 1.87; H11 -3.05 1.11 2.39; H12 -1.59 1.97 2.42; Ir(s) -1.04 -0.61 -0.08; Ir(s) -2.39 1.72 -0.08; F(l) -5.26 -0.09 2.96; F(l) 0.61 3.32 2.96; P(l) -3.85 4.29 2.13"}}, "doubts": ["The barrier to getting through the layer from the gas has no estimate here, and may be what limits this step."], "run_times": ["a search for a fragment's layers with the learned potential PET-MAD (128 atoms): 2,328 s on 16 vCPUs (AMD EPYC).", "anneals by molecular dynamics, and relaxations with a learned potential, and not DFT (108 atoms): 124 s on one shared H100.", "relaxations with a learned potential, and not DFT (108 atoms): 2 s on one shared H100.", "rev-vdW-DF2 relaxation of a slab in our DFT code, 5 runs (108 atoms): 72 to 496 s each on 16 vCPUs (AMD EPYC, Intel Xeon).", "rev-vdW-DF2 single point on a slab in our DFT code, with a search for lower electronic states, 3 runs (108 to 120 atoms): 36 to 602 s each on 16 vCPUs (AMD EPYC).", "a search for a fragment's poses with the learned potential PET-MAD (108 atoms): 702 s on 16 vCPUs (AMD EPYC).", "a search for a step's saddles with the learned potential PET-MAD, 2 runs (108 to 120 atoms): 1,346 to 2,107 s each on 16 vCPUs (AMD EPYC, Intel Xeon).", "a search for a fragment's poses among spectators with the learned potential PET-MAD (120 atoms): 879 s on 16 vCPUs (Intel Xeon).", "rev-vdW-DF2 search for a saddle and its ends in our DFT code, with the learned potential PET-MAD choosing the steps (120 atoms): 1,345 s on 16 vCPUs (Intel Xeon).", "r²SCAN+rVV10 single point on a slab in our DFT code, with a search for lower electronic states, 2 runs (108 to 120 atoms): 253 to 1,218 s each on 16 vCPUs (AMD EPYC, Intel Xeon).", "optB88-vdW single point on a slab in our DFT code, with a search for lower electronic states, 2 runs (108 to 120 atoms): 64 to 242 s each on 16 vCPUs (AMD EPYC, Intel Xeon).", "RPBE single point on a slab in our DFT code, with a search for lower electronic states, 2 runs (108 to 120 atoms): 71 to 183 s each on 16 vCPUs (AMD EPYC, Intel Xeon).", "rev-vdW-DF2 force constants of an adsorbate by finite differences in our DFT code, 2 runs (120 atoms): 791 to 942 s each on 16 vCPUs (AMD EPYC)."]}